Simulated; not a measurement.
{"material": "amorphous Hf₇₅Lu₂₅ oxide", "nominal_atomic_percent": {"Hf": 26.09, "Lu": 8.7, "O": 65.22}, "how_its_cells_were_made": "The learned potential PET-MAD-S 1.6 cooled 6 melts of about 100 atoms (starting temperature 4200 to 4500 K) at 93 to 300 K/ps, with its pressure corrected to DFT's, to 45% of their starting temperature, and then to 300 K in a few ps. VASP, in r²SCAN+rVV10 without spin, then relaxed each glass's atoms and volume at 0 K. Springs kept the hot anions from pairing. So fast a quench leaves more disorder than a real glass has, and the composition may really crystallise or unmix.", "cell": "Number 2 of 6. One cell's values scatter about the glass's.", "atoms_in_the_cell": {"Hf": 26, "Lu": 10, "O": 67}, "structure": {"method": "A learned potential's quench, last relaxed in r²SCAN+rVV10 by our DFT code.", "cubic_cell_side_angstrom": 10.994, "positions_angstrom": {"Hf": [[0.77, 2.36, 4.65], [8.77, 8.73, 2.3], [4.03, 2.71, 4.23], [7.41, 10.49, 10.26], [10.42, 10.19, 10.24], [7.58, 5.14, 1.78], [9.51, 0.09, 7.2], [5.86, 0.59, 7.05], [9.5, 4.95, 4.35], [1.5, 9.01, 7.91], [1.66, 5.15, 6.29], [3.76, 4.54, 0.97], [5.26, 5.99, 6.11], [2.07, 1.11, 7.5], [7.28, 6.0, 8.94], [5.75, 2.17, 0.8], [8.78, 2.63, 10.22], [4.72, 10.14, 1.73], [2.7, 7.11, 3.19], [7.05, 3.08, 5.23], [2.75, 0.11, 10.48], [7.09, 0.01, 3.98], [3.36, 10.33, 4.86], [1.31, 3.66, 9.5], [0.17, 8.06, 5.1], [5.94, 7.77, 3.7]], "Lu": [[4.79, 8.8, 8.29], [9.85, 3.41, 7.42], [9.46, 1.76, 2.32], [5.68, 7.25, 0.47], [0.34, 4.72, 1.48], [2.22, 7.49, 10.74], [8.05, 8.04, 6.16], [4.55, 3.48, 8.17], [1.1, 10.04, 2.48], [10.55, 6.59, 8.87]], "O": [[6.4, 9.45, 0.66], [1.65, 8.02, 1.73], [6.1, 0.72, 2.24], [2.36, 3.74, 4.7], [10.97, 4.07, 5.63], [8.21, 1.71, 4.24], [0.33, 10.82, 8.42], [7.62, 8.95, 4.15], [1.89, 10.23, 6.33], [3.52, 5.31, 6.95], [4.23, 6.97, 4.61], [6.12, 7.62, 9.45], [3.85, 6.17, 10.84], [6.88, 6.45, 4.9], [8.78, 1.65, 8.17], [5.95, 7.73, 6.84], [4.35, 2.94, 2.3], [2.92, 10.41, 8.64], [10.0, 3.21, 0.75], [7.23, 7.31, 2.18], [0.85, 7.28, 6.98], [10.03, 9.27, 6.28], [5.55, 5.34, 1.8], [2.21, 1.76, 9.47], [4.46, 7.99, 2.21], [7.45, 5.92, 10.91], [6.92, 1.44, 10.3], [4.74, 3.43, 10.43], [8.67, 7.02, 7.99], [7.63, 10.78, 6.16], [10.7, 2.68, 9.35], [2.41, 5.4, 2.24], [2.14, 3.24, 7.54], [0.43, 4.93, 7.99], [0.67, 5.71, 10.51], [4.65, 10.07, 6.38], [8.66, 4.38, 9.08], [10.64, 3.48, 3.3], [5.24, 4.07, 5.04], [5.27, 9.77, 3.81], [4.07, 1.5, 7.46], [1.31, 6.36, 4.59], [9.6, 6.81, 5.13], [8.45, 4.2, 6.03], [7.5, 3.22, 0.99], [9.22, 0.67, 0.0], [9.52, 5.78, 2.39], [1.01, 10.71, 0.42], [8.84, 10.0, 8.85], [2.03, 8.87, 4.24], [3.1, 10.81, 2.8], [10.48, 8.78, 3.3], [0.44, 8.43, 9.61], [3.58, 9.29, 0.08], [2.66, 1.29, 5.06], [5.56, 1.36, 4.87], [9.25, 9.0, 0.39], [6.38, 2.54, 7.12], [2.01, 3.62, 0.4], [5.98, 5.06, 7.81], [6.07, 10.5, 8.74], [4.37, 0.73, 0.38], [7.76, 4.19, 3.58], [0.01, 1.5, 6.38], [8.54, 10.69, 2.54], [2.91, 7.84, 8.63], [0.24, 0.93, 3.29]]}}, "density": {"method": "The volume that VASP's r²SCAN+rVV10 gave after the learned potential's quench.", "known_error": "It was 4% from the measured density (root mean square) in 45 oxide glasses and dense films.", "g_per_cm3": 9.33}, "thermal_conductivity": {"method": "Calculated by the harmonic theory of Allen and Feldman, in r²SCAN+rVV10 without spin, by our plane-wave PAW DFT code. That relaxed the cell's atoms again at its volume, to 0.003 eV/Å, and found its force constants by perturbation theory, at 500 eV and Γ. They were interpolated to 4×4×4 wavevectors, with the long-ranged forces of the Born charges. A mode's diffusivity sums its couplings to the others by the heat flux, and we gave that sum's delta function a Gaussian's standard deviation of 1 meV, which is four spacings of the lower half of the modes. The modes have Bose–Einstein statistics, and the structure is frozen at every temperature. Anharmonicity, the long free paths of sound waves, any electrons' heat and a film's interfaces are left out.", "known_error": "It usually reads low, and it failed its check on films. For about 55 bulk oxide glasses at room temperature, it gave a median 0.8 of the measured value, and 0.65 to 1.1 for eight in ten. About a quarter of those were measured as diffusivities, which we multiplied by our own heat capacities. For 19 oxide and nitride films the median was 0.8 too, but that range was 0.5 to 1.6, and it predicted the changes between one laboratory's films no better than assuming none. In–Zn and In–Ga–Zn oxides read 0.45 to 0.75, and no oxide of Hf or Zr could be checked. Other temperatures are nearly unchecked, and the cold values can be much lower still, as Si₃N₄'s was at 100 K.", "at_300_k_w_per_m_k": 0.815, "along_x_y_and_z_at_300_k_w_per_m_k": [0.809, 0.782, 0.852], "by_temperature_w_per_m_k": {"100 K": 0.419, "150 K": 0.565, "200 K": 0.676, "250 K": 0.757, "300 K": 0.815, "400 K": 0.886, "500 K": 0.925, "600 K": 0.949}}, "dielectric_response": {"method": "Perturbation theory in r²SCAN+rVV10 by our DFT code, on a shifted 2×2×2 mesh, with the ions' part from the harmonic modes at Γ. One soft mode can dominate that part in a cell.", "known_error": "These weren't themselves checked against measurements. In 356 oxide cells both constants were a median 2% above those of a method in VASP, whose static constant erred by about 25% against measured oxides. That one was 1.6 to 1.8 times too high for five of nine films with much La or Zr, and only 0.4 to 0.6 of the four highest measured constants, those of Nb₂O₅, SrTa₂O₆, LaLuO₃ and a bismuth borate.", "electronic_dielectric_constant": 4.21, "static_dielectric_constant": 17.6, "mean_born_charges_e": {"Hf": 4.92, "Lu": 3.75, "O": -2.47}}, "notes_on_the_results": {"remarks": ["2 of the 6 melts showed Bragg peaks at first, and ended amorphous only when cooled again, faster."]}, "run_times": ["r²SCAN+rVV10 relaxation, perturbation theory with a field and Allen–Feldman sums in our DFT code (103 atoms): 969 s on 16 vCPUs (AMD EPYC)."]}